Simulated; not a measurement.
{"formula": "InNbO4", "space_group": "P2/c", "property": "core-level shift in X-ray photoemission", "of": {"line": "Nb 3d", "reference": "niobium, in space group 229"}, "method": {"name": "r²SCAN without spin–orbit coupling, with a core electron taken out of one atom in a supercell of 48 atoms, and the valence electrons relaxed (ΔSCF). Our own script subtracts the reference crystal's result", "program": "VASP 6.6.1, with our DFT code and pydefect 0.10.1 for a charged supercell's images", "known_error": "In our tests on 16 lines of oxides with a gap, 11 shifts were 0.4 to 1.5 eV above the measured ones, by 1.1 on average, and the others, which were Ti's and those of the narrow-gap Bi₂O₂Se, were up to 0.8 below them."}, "notes": ["The hole leaves the supercell charged. The screening part includes a correction of +0.52 eV for its periodic images, with the electrons' permittivity of 4.6 to 5.1 that our DFT code gives in r²SCAN.", "Counted from the valence band's top, as the known error's measurements of such crystals are too, a shift tells as much of that top as of the atom's charge. Counted from the Fermi level, as most spectra are, the line would lie higher by up to that top's real distance from the conduction band. The top is r²SCAN's, whose error differs between kinds of state, so a small shift between two crystals with unlike tops may be the functional's.", "A positive shift is a higher binding energy than the reference's. The initial-state part is from the level's depth in the ground state, and the screening part is positive where the hole is screened less well than in the reference. Satellites, vibrations and surfaces are left out.", "The level's depth is from the crystal's own cell, and the screening part from two runs of the supercell with the same settings, with the hole and without. There the hole's atom is a species of its own, and the others may have softer PAW files.", "The reference was calculated at its measured structure.", "The remaining notes are on the crystal's structure and ground state.", "In a wide-gap oxide of Ti, V, Nb, Ta, Mo or W, the gap in r²SCAN is typically 0 to 15% below the measured edge of absorption, by our tests."], "structure": {"cell": {"a": 4.858, "b": 5.798, "c": 5.153, "beta": 91.02}, "sites": [["In", "2e", 0, 0.1811, 0.25], ["Nb", "2f", 0.5, 0.6782, 0.25], ["O", "4g", 0.2403, 0.1188, 0.5985], ["O", "4g", 0.2851, 0.3974, 0.0615]], "relaxed_in": "r²SCAN", "starting_structure": "a measured one from the Crystallography Open Database"}, "values": {"binding_energy_from_the_valence_band_top_eV": 204.6, "binding_energy_shift_eV": 2.3, "initial_state_part_eV": 0.5, "screening_part_eV": 1.81, "counted_from": "the valence band's top", "reference_counted_from": "the Fermi level"}, "ground_state": {"method": "r²SCAN", "program": "our DFT code", "energy_above_hull_meV_per_atom": 0, "magnetic_order": "none"}, "run_times": {"this_property": ["Our DFT code, r²SCAN DFPT permittivity and Born charges with their ground state (12 atoms, 72 k-points, further k-points of its own for the field's response): 17 s on 4 vCPUs (Intel Xeon 6975P-C).", "pydefect, image-charge correction: 1 s on 4 vCPUs (Intel Xeon).", "Its runs, timed or not, include those on its reference."]}}